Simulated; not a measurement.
{"series": "A molecule parts over two of the surface's atoms (the proton's relay: none; the surface: amorphous Al₂O₃ with 7.2 F per nm²; the atoms to which its halves are drawn: Al and O)", "what_changes": "the etchant", "about": "These values are gathered from the members' own records, and the series may have further members that aren't given here. A pair of members is compared in the methods that have both. The methods disagree on it if two put it in opposite orders, each by more than any stated margin, and it's otherwise too close to tell if one is within that margin. Signs are counted likewise. A percentage is null where the mean size is within the margin. Agreement between methods doesn't show that they're right.", "quantities": [{"quantity": "the barrier from the lowest earlier minimum on the surface to the saddle, in eV", "methods_and_checks": ["Plane-wave PAW DFT on slabs in VASP 6.6.1, with no zero-point terms. A learned potential proposed the structures, r²SCAN+rVV10 converged them, and any other method is a single point on those. This sort of step hasn't been checked against measurements. Where 17 saddles from the same search were set against experiments, mostly for small molecules on silicon and metals, r²SCAN+rVV10's energy from the gas was off by 0.38 eV on average (70% of their mean size), and too low in 16. These checks, and any counts of repeated searches, are from calculations in our DFT code, another code. The quickest 26 of 28 steps that were searched afresh in both codes had the same sort of outcome, though in one a search found only a part of the path. Their r²SCAN+rVV10 barriers and other energies differed by a mean 0.018 eV (under 2%), and by at most 0.05 eV but for two reaction energies (0.13 and 0.28 eV), whose searches probably found different products. The other 2 weren't compared. RPBE has no dispersion term, so can put a state that dispersion binds, as it does a large adsorbed molecule, far too high. The methods' agreement is therefore also counted without it."], "members": [{"member": "HBr", "note": "Its own record lists a doubt. Its path also pulls a cation from its site. Its path leads to Br (on 1 Al) + H (on 1 O), in a form 0.67 eV above the lowest product found in r²SCAN+rVV10. The barrier to that one wasn't calculated.", "r²SCAN+rVV10": 0.38, "HSE06-D3(BJ)": 0.42, "rev-vdW-DF2": 0.38, "RPBE": 0.45}, {"member": "HCl", "note": "Its own record lists a doubt. Its path also pulls a cation from its site. Its path leads to Cl (on 1 Al) + H (on 1 O), in a form 0.67 eV above the lowest product found in r²SCAN+rVV10. The barrier to that one wasn't calculated.", "r²SCAN+rVV10": 0.4, "HSE06-D3(BJ)": 0.45, "rev-vdW-DF2": 0.41, "RPBE": 0.48}, {"member": "HF", "note": "Its own record lists a doubt. Its path leads to F (on 1 Al) + H (on 1 O), in a form 0.69 eV above the lowest product found in r²SCAN+rVV10. The barrier to that one wasn't calculated.", "r²SCAN+rVV10": 0.39, "HSE06-D3(BJ)": 0.44, "rev-vdW-DF2": 0.42, "RPBE": 0.49}], "agreement": {"margin": 0.03, "all methods but RPBE": {"on_each_member's_sign": {"agree": 3, "disagree": 0}, "on_each_pair's_order": {"agree": 0, "disagree": 0, "too_close_to_tell": 3}}, "all methods": {"on_each_member's_sign": {"agree": 3, "disagree": 0}, "on_each_pair's_order": {"agree": 0, "disagree": 0, "too_close_to_tell": 3}}, "HSE06-D3(BJ) against r²SCAN+rVV10": {"on_each_member's_sign": {"agree": 3, "disagree": 0}, "on_each_pair's_order": {"agree": 0, "disagree": 0, "too_close_to_tell": 3}, "mean_difference": 0.0467, "mean_absolute_difference_as_percent_of_the_mean_size": 12.0, "mean_absolute_difference_in_changes_between_members_as_percent_of_their_mean_size": null}, "rev-vdW-DF2 against r²SCAN+rVV10": {"on_each_member's_sign": {"agree": 3, "disagree": 0}, "on_each_pair's_order": {"agree": 0, "disagree": 0, "too_close_to_tell": 3}, "mean_difference": 0.0133, "mean_absolute_difference_as_percent_of_the_mean_size": 3.4, "mean_absolute_difference_in_changes_between_members_as_percent_of_their_mean_size": null}, "RPBE against r²SCAN+rVV10": {"on_each_member's_sign": {"agree": 3, "disagree": 0}, "on_each_pair's_order": {"agree": 0, "disagree": 0, "too_close_to_tell": 3}, "mean_difference": 0.0833, "mean_absolute_difference_as_percent_of_the_mean_size": 21.4, "mean_absolute_difference_in_changes_between_members_as_percent_of_their_mean_size": null}}}, {"quantity": "the largest rise on the whole way from the reactants to the products, any desorption included, in eV", "methods_and_checks": ["Plane-wave PAW DFT on slabs in VASP 6.6.1, with no zero-point terms. A learned potential proposed the structures, r²SCAN+rVV10 converged them, and any other method is a single point on those. This sort of step hasn't been checked against measurements. Where 17 saddles from the same search were set against experiments, mostly for small molecules on silicon and metals, r²SCAN+rVV10's energy from the gas was off by 0.38 eV on average (70% of their mean size), and too low in 16. These checks, and any counts of repeated searches, are from calculations in our DFT code, another code. The quickest 26 of 28 steps that were searched afresh in both codes had the same sort of outcome, though in one a search found only a part of the path. Their r²SCAN+rVV10 barriers and other energies differed by a mean 0.018 eV (under 2%), and by at most 0.05 eV but for two reaction energies (0.13 and 0.28 eV), whose searches probably found different products. The other 2 weren't compared. RPBE has no dispersion term, so can put a state that dispersion binds, as it does a large adsorbed molecule, far too high. The methods' agreement is therefore also counted without it."], "members": [{"member": "HBr", "note": "Its own record lists a doubt. Its path also pulls a cation from its site. Its path leads to Br (on 1 Al) + H (on 1 O), in a form 0.67 eV above the lowest product found in r²SCAN+rVV10. The barrier to that one wasn't calculated.", "r²SCAN+rVV10": 0.38, "HSE06-D3(BJ)": 0.42, "rev-vdW-DF2": 0.38, "RPBE": 0.45}, {"member": "HCl", "note": "Its own record lists a doubt. Its path also pulls a cation from its site. Its path leads to Cl (on 1 Al) + H (on 1 O), in a form 0.67 eV above the lowest product found in r²SCAN+rVV10. The barrier to that one wasn't calculated.", "r²SCAN+rVV10": 0.4, "HSE06-D3(BJ)": 0.45, "rev-vdW-DF2": 0.41, "RPBE": 0.48}, {"member": "HF", "note": "Its own record lists a doubt. Its path leads to F (on 1 Al) + H (on 1 O), in a form 0.69 eV above the lowest product found in r²SCAN+rVV10. The barrier to that one wasn't calculated.", "r²SCAN+rVV10": 0.39, "HSE06-D3(BJ)": 0.44, "rev-vdW-DF2": 0.42, "RPBE": 0.49}], "agreement": {"margin": 0.03, "all methods but RPBE": {"on_each_member's_sign": {"agree": 3, "disagree": 0}, "on_each_pair's_order": {"agree": 0, "disagree": 0, "too_close_to_tell": 3}}, "all methods": {"on_each_member's_sign": {"agree": 3, "disagree": 0}, "on_each_pair's_order": {"agree": 0, "disagree": 0, "too_close_to_tell": 3}}, "HSE06-D3(BJ) against r²SCAN+rVV10": {"on_each_member's_sign": {"agree": 3, "disagree": 0}, "on_each_pair's_order": {"agree": 0, "disagree": 0, "too_close_to_tell": 3}, "mean_difference": 0.0467, "mean_absolute_difference_as_percent_of_the_mean_size": 12.0, "mean_absolute_difference_in_changes_between_members_as_percent_of_their_mean_size": null}, "rev-vdW-DF2 against r²SCAN+rVV10": {"on_each_member's_sign": {"agree": 3, "disagree": 0}, "on_each_pair's_order": {"agree": 0, "disagree": 0, "too_close_to_tell": 3}, "mean_difference": 0.0133, "mean_absolute_difference_as_percent_of_the_mean_size": 3.4, "mean_absolute_difference_in_changes_between_members_as_percent_of_their_mean_size": null}, "RPBE against r²SCAN+rVV10": {"on_each_member's_sign": {"agree": 3, "disagree": 0}, "on_each_pair's_order": {"agree": 0, "disagree": 0, "too_close_to_tell": 3}, "mean_difference": 0.0833, "mean_absolute_difference_as_percent_of_the_mean_size": 21.4, "mean_absolute_difference_in_changes_between_members_as_percent_of_their_mean_size": null}}}, {"quantity": "the saddle's energy from the gas, in eV", "methods_and_checks": ["Plane-wave PAW DFT on slabs in VASP 6.6.1, with no zero-point terms. A learned potential proposed the structures, r²SCAN+rVV10 converged them, and any other method is a single point on those. This sort of step hasn't been checked against measurements. Where 17 saddles from the same search were set against experiments, mostly for small molecules on silicon and metals, r²SCAN+rVV10's energy from the gas was off by 0.38 eV on average (70% of their mean size), and too low in 16. These checks, and any counts of repeated searches, are from calculations in our DFT code, another code. The quickest 26 of 28 steps that were searched afresh in both codes had the same sort of outcome, though in one a search found only a part of the path. Their r²SCAN+rVV10 barriers and other energies differed by a mean 0.018 eV (under 2%), and by at most 0.05 eV but for two reaction energies (0.13 and 0.28 eV), whose searches probably found different products. The other 2 weren't compared. RPBE has no dispersion term, so can put a state that dispersion binds, as it does a large adsorbed molecule, far too high. The methods' agreement is therefore also counted without it."], "members": [{"member": "HBr", "note": "Its own record lists a doubt. Its path also pulls a cation from its site. Its path leads to Br (on 1 Al) + H (on 1 O), in a form 0.67 eV above the lowest product found in r²SCAN+rVV10. The barrier to that one wasn't calculated.", "r²SCAN+rVV10": -0.26, "HSE06-D3(BJ)": -0.26, "rev-vdW-DF2": -0.23, "RPBE": 0.22}, {"member": "HCl", "note": "Its own record lists a doubt. Its path also pulls a cation from its site. Its path leads to Cl (on 1 Al) + H (on 1 O), in a form 0.67 eV above the lowest product found in r²SCAN+rVV10. The barrier to that one wasn't calculated.", "r²SCAN+rVV10": -0.28, "HSE06-D3(BJ)": -0.23, "rev-vdW-DF2": -0.23, "RPBE": 0.21}, {"member": "HF", "note": "Its own record lists a doubt. Its path leads to F (on 1 Al) + H (on 1 O), in a form 0.69 eV above the lowest product found in r²SCAN+rVV10. The barrier to that one wasn't calculated.", "r²SCAN+rVV10": -0.62, "HSE06-D3(BJ)": -0.46, "rev-vdW-DF2": -0.5, "RPBE": -0.13}], "agreement": {"margin": 0.03, "all methods but RPBE": {"on_each_member's_sign": {"agree": 3, "disagree": 0}, "on_each_pair's_order": {"agree": 2, "disagree": 0, "too_close_to_tell": 1}}, "all methods": {"on_each_member's_sign": {"agree": 1, "disagree": 2}, "on_each_pair's_order": {"agree": 2, "disagree": 0, "too_close_to_tell": 1}}, "HSE06-D3(BJ) against r²SCAN+rVV10": {"on_each_member's_sign": {"agree": 3, "disagree": 0}, "on_each_pair's_order": {"agree": 2, "disagree": 0, "too_close_to_tell": 1}, "mean_difference": 0.07, "mean_absolute_difference_as_percent_of_the_mean_size": 18.1, "mean_absolute_difference_in_changes_between_members_as_percent_of_their_mean_size": 44.4}, "rev-vdW-DF2 against r²SCAN+rVV10": {"on_each_member's_sign": {"agree": 3, "disagree": 0}, "on_each_pair's_order": {"agree": 2, "disagree": 0, "too_close_to_tell": 1}, "mean_difference": 0.0667, "mean_absolute_difference_as_percent_of_the_mean_size": 17.2, "mean_absolute_difference_in_changes_between_members_as_percent_of_their_mean_size": 25.0}, "RPBE against r²SCAN+rVV10": {"on_each_member's_sign": {"agree": 1, "disagree": 2}, "on_each_pair's_order": {"agree": 2, "disagree": 0, "too_close_to_tell": 1}, "mean_difference": 0.487, "mean_absolute_difference_as_percent_of_the_mean_size": 125.9, "mean_absolute_difference_in_changes_between_members_as_percent_of_their_mean_size": 2.8}}}, {"quantity": "the adsorption energy, in eV", "methods_and_checks": ["Plane-wave PAW DFT on slabs in VASP 6.6.1, with no zero-point terms. A learned potential proposed the structures, r²SCAN+rVV10 converged them, and any other method is a single point on those. This sort of step hasn't been checked against measurements. Where 17 saddles from the same search were set against experiments, mostly for small molecules on silicon and metals, r²SCAN+rVV10's energy from the gas was off by 0.38 eV on average (70% of their mean size), and too low in 16. These checks, and any counts of repeated searches, are from calculations in our DFT code, another code. The quickest 26 of 28 steps that were searched afresh in both codes had the same sort of outcome, though in one a search found only a part of the path. Their r²SCAN+rVV10 barriers and other energies differed by a mean 0.018 eV (under 2%), and by at most 0.05 eV but for two reaction energies (0.13 and 0.28 eV), whose searches probably found different products. The other 2 weren't compared. RPBE has no dispersion term, so can put a state that dispersion binds, as it does a large adsorbed molecule, far too high. The methods' agreement is therefore also counted without it."], "members": [{"member": "HBr", "note": "Its own record lists a doubt. Its path also pulls a cation from its site.", "r²SCAN+rVV10": -0.64, "HSE06-D3(BJ)": -0.68, "rev-vdW-DF2": -0.61, "RPBE": -0.23}, {"member": "HCl", "note": "Its own record lists a doubt. Its path also pulls a cation from its site.", "r²SCAN+rVV10": -0.68, "HSE06-D3(BJ)": -0.67, "rev-vdW-DF2": -0.64, "RPBE": -0.27}, {"member": "HF", "note": "Its own record lists a doubt.", "r²SCAN+rVV10": -1.01, "HSE06-D3(BJ)": -0.9, "rev-vdW-DF2": -0.92, "RPBE": -0.62}], "agreement": {"margin": 0.03, "all methods but RPBE": {"on_each_member's_sign": {"agree": 3, "disagree": 0}, "on_each_pair's_order": {"agree": 2, "disagree": 0, "too_close_to_tell": 1}}, "all methods": {"on_each_member's_sign": {"agree": 3, "disagree": 0}, "on_each_pair's_order": {"agree": 2, "disagree": 0, "too_close_to_tell": 1}}, "HSE06-D3(BJ) against r²SCAN+rVV10": {"on_each_member's_sign": {"agree": 3, "disagree": 0}, "on_each_pair's_order": {"agree": 2, "disagree": 0, "too_close_to_tell": 1}, "mean_difference": 0.0267, "mean_absolute_difference_as_percent_of_the_mean_size": 6.9, "mean_absolute_difference_in_changes_between_members_as_percent_of_their_mean_size": 40.5}, "rev-vdW-DF2 against r²SCAN+rVV10": {"on_each_member's_sign": {"agree": 3, "disagree": 0}, "on_each_pair's_order": {"agree": 2, "disagree": 0, "too_close_to_tell": 1}, "mean_difference": 0.0533, "mean_absolute_difference_as_percent_of_the_mean_size": 6.9, "mean_absolute_difference_in_changes_between_members_as_percent_of_their_mean_size": 16.2}, "RPBE against r²SCAN+rVV10": {"on_each_member's_sign": {"agree": 3, "disagree": 0}, "on_each_pair's_order": {"agree": 3, "disagree": 0}, "mean_difference": 0.403, "mean_absolute_difference_as_percent_of_the_mean_size": 51.9, "mean_absolute_difference_in_changes_between_members_as_percent_of_their_mean_size": 5.4}}}, {"quantity": "the reaction energy, in eV", "methods_and_checks": ["Plane-wave PAW DFT on slabs in VASP 6.6.1, with no zero-point terms. A learned potential proposed the structures, r²SCAN+rVV10 converged them, and any other method is a single point on those. This sort of step hasn't been checked against measurements. Where 17 saddles from the same search were set against experiments, mostly for small molecules on silicon and metals, r²SCAN+rVV10's energy from the gas was off by 0.38 eV on average (70% of their mean size), and too low in 16. These checks, and any counts of repeated searches, are from calculations in our DFT code, another code. The quickest 26 of 28 steps that were searched afresh in both codes had the same sort of outcome, though in one a search found only a part of the path. Their r²SCAN+rVV10 barriers and other energies differed by a mean 0.018 eV (under 2%), and by at most 0.05 eV but for two reaction energies (0.13 and 0.28 eV), whose searches probably found different products. The other 2 weren't compared. RPBE has no dispersion term, so can put a state that dispersion binds, as it does a large adsorbed molecule, far too high. The methods' agreement is therefore also counted without it."], "members": [{"member": "HBr", "note": "Its own record lists a doubt. Its path also pulls a cation from its site. Its path ends as Br (on 1 Al) + H (on 1 O), with the surface's O56–Al89 and O78–Al89 parted. It's to the lowest product found, which is at another bond or site than the path. The path's own is -1.14 eV in r²SCAN+rVV10. The lowest product also has Al63–F102 and Al75–F101 formed, and Al75–O90 and Al84–F100 parted, which its energy includes. ", "r²SCAN+rVV10": -1.81, "HSE06-D3(BJ)": -1.83, "rev-vdW-DF2": -1.59, "RPBE": -1.12}, {"member": "HCl", "note": "Its own record lists a doubt. Its path also pulls a cation from its site. Its path ends as Cl (on 1 Al) + H (on 1 O), with the surface's O56–Al89 and O78–Al89 parted. It's to the lowest product found, which is at another bond or site than the path. The path's own is -1.15 eV in r²SCAN+rVV10. The lowest product also has Al63–F102 and Al75–F101 formed, and Al75–O90 and Al84–F100 parted, which its energy includes. ", "r²SCAN+rVV10": -1.81, "HSE06-D3(BJ)": -1.78, "rev-vdW-DF2": -1.59, "RPBE": -1.14}, {"member": "HF", "note": "Its own record lists a doubt. Its path ends as F (on 1 Al) + H (on 1 O), with the surface's O56–Al89 and O78–Al89 parted. It's to the lowest product found, which is at another bond or site than the path. The path's own is -1.40 eV in r²SCAN+rVV10. The lowest product also has Al63–F102 and Al75–F101 formed, and Al75–O90 and Al84–F100 parted, which its energy includes.", "r²SCAN+rVV10": -2.09, "HSE06-D3(BJ)": -1.94, "rev-vdW-DF2": -1.85, "RPBE": -1.48}], "agreement": {"margin": 0.03, "all methods but RPBE": {"on_each_member's_sign": {"agree": 3, "disagree": 0}, "on_each_pair's_order": {"agree": 2, "disagree": 0, "too_close_to_tell": 1}}, "all methods": {"on_each_member's_sign": {"agree": 3, "disagree": 0}, "on_each_pair's_order": {"agree": 2, "disagree": 0, "too_close_to_tell": 1}}, "HSE06-D3(BJ) against r²SCAN+rVV10": {"on_each_member's_sign": {"agree": 3, "disagree": 0}, "on_each_pair's_order": {"agree": 2, "disagree": 0, "too_close_to_tell": 1}, "mean_difference": 0.0533, "mean_absolute_difference_as_percent_of_the_mean_size": 3.5, "mean_absolute_difference_in_changes_between_members_as_percent_of_their_mean_size": 60.7}, "rev-vdW-DF2 against r²SCAN+rVV10": {"on_each_member's_sign": {"agree": 3, "disagree": 0}, "on_each_pair's_order": {"agree": 2, "disagree": 0, "too_close_to_tell": 1}, "mean_difference": 0.227, "mean_absolute_difference_as_percent_of_the_mean_size": 11.9, "mean_absolute_difference_in_changes_between_members_as_percent_of_their_mean_size": 7.1}, "RPBE against r²SCAN+rVV10": {"on_each_member's_sign": {"agree": 3, "disagree": 0}, "on_each_pair's_order": {"agree": 2, "disagree": 0, "too_close_to_tell": 1}, "mean_difference": 0.657, "mean_absolute_difference_as_percent_of_the_mean_size": 34.5, "mean_absolute_difference_in_changes_between_members_as_percent_of_their_mean_size": 28.6}}}]}